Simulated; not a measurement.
{"formula": "CdGeAs2", "space_group": "I-42d", "property": "the bulk modulus, at the volume where the RPA's energy is least", "method": {"name": "the RPA on the bulk modulus, starting from the crystal as relaxed in r²SCAN+rVV10", "program": "our DFT code", "by_quantity": ["bulk modulus: RPA"], "in_general": "Exact exchange plus correlation in the random-phase approximation (RPA), on r²SCAN's orbitals, at five volumes, without vibrations. The ground state's own method gives the curve's shape. Against measurements listed by Goldzak et al. (2022) and Levämäki et al. (2014), it missed on average by 2% for seven simple insulators, 4% for ten nonmagnetic transition metals and 7% for five soft metals. r²SCAN missed by 3, 8 and 6%. VASP gives the exchange and correlation energies, or our DFT code for a soft metal, and in a check the other repeats them. Our own scripts choose the cells, combine and extrapolate the runs, and fit the curve.", "caveats": ["The error is judged from the energies' scatter and their changes with the settings, and from the error of the volume, on which a modulus depends steeply. It leaves out the RPA's own error."]}, "notes": ["The error is judged from the energies' scatter and their changes with the settings, and from the error of the volume, on which a modulus depends steeply. It leaves out the RPA's own error. The calculations went as far as 64 k-points."], "structure": {"cell": {"a": 5.956, "c": 11.243}, "sites": [["Cd", "4a", 0, 0, 0], ["Ge", "4b", 0, 0, 0.5], ["As", "8d", 0.2784, 0.25, 0.125]], "relaxed_in": "r²SCAN+rVV10", "starting_structure": "a calculated one from the Materials Project"}, "values": {"bulk_modulus_by_the_RPA_in_GPa": 66}, "notes_on_the_results": {"notes": ["Our DFT code calculated the energy by the RPA, with exact exchange, on r²SCAN's orbitals, at 20.41, 22.00, 23.71, 25.56 and 27.55 Å³ per atom. The cell's shape changes as it does under a slight pressure in r²SCAN+rVV10. At each volume, r²SCAN+rVV10 relaxed the atoms.", "Bulk modulus by the RPA: 66 ± 4 GPa, at zero pressure and without vibrations. That is at 24.64 Å³ per atom, where its energy is least.", "From the same cells r²SCAN+rVV10 gives 64 GPa, at its own 24.93 Å³ per atom, and 68 at the RPA's volume. The two methods' own moduli differ by no more than the error, so this doesn't settle which is the larger.", "At those volumes the RPA's energy lies 207, 65, 1, 0 and 51 meV per atom above the lowest of them, and r²SCAN+rVV10's figures are 234, 84, 10, 0 and 42.", "r²SCAN+rVV10's curve is scaled and tilted to fit the RPA's energies, which scatter about it by 0.4 meV per atom. The symmetry is kept, so nothing here tests whether the crystal is stable."], "on_the_method": {"uncertainty_of_the_calculation": {"bulk modulus": "3.4 GPa"}}}, "run_times": {"this_calculation": ["Our DFT code, r²SCAN+rVV10 relaxation in a fixed cell, 10 runs (8 atoms, 200 k-points): from 8 s (1 step) to 33 s (3 steps) on 16 vCPUs, summing to 2.9 min.", "Our DFT code, RPA@r²SCAN total energy at reduced cutoffs with its ground state, 10 runs (8 atoms, 200 eV response cutoff): from 27 min (3×3×3 k-mesh, 431 empty bands) to 6.1 h (4×4×4 k-mesh, 431 empty bands) on 32 vCPUs, summing to 20 h.", "Our DFT code, r²SCAN single point, 2 runs (8 atoms, 800 eV cutoff): 65 s (10×10×10 k-mesh) and 83 s (11×11×11 k-mesh) on 4 vCPUs (Intel Xeon).", "Our DFT code, r²SCAN single point, 3 runs (8 atoms, 11×11×11 k-mesh, 800 eV cutoff): 35 to 40 s each on 16 vCPUs (Intel Xeon), summing to 1.9 min.", "Our DFT code, RPA@r²SCAN total energy with its ground state, 5 runs (8 atoms, 3×3×3 k-mesh, 400 eV response cutoff): from 54 min (1,049 empty bands) to 3.5 h (1,218 empty bands) on 32 vCPUs, summing to 8.7 h.", "Together these used 918 vCPU-hours."]}}